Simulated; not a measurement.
{"series": "Scattering at PtAl2(110), with roughness on the atoms' scale", "what_changes": "the roughness", "about": "These values are gathered from the members' own records, and the series may have further members that aren't given here. A pair of members is compared in the methods that have both. The methods disagree on it if two put it in opposite orders, each by more than any stated margin, and it's otherwise too close to tell if one is within that margin. Signs are counted likewise. A percentage is null where the mean size is within the margin. Agreement between methods doesn't show that they're right.", "quantities": [{"quantity": "drift_lost", "methods_and_checks": ["Plane-wave PAW DFT in the DFT code gave the probabilities with which the face reflects each Bloch state at the Fermi level of a half-infinite crystal into each other one. Boltzmann's equation then gave what that costs a current along the face, with the crystal's own band velocities and one mean free path for all states. Nothing is fitted. Structures were relaxed in r²SCAN (with rVV10 under a sheet), in cells about 1 nm wide, but for steps and ordered layers. A learned potential first relaxed any defects and roughness, and annealed or melted any cover that was laid at random, which may have ordered. All methods share those structures. Faces and their endings were chosen by their geometry, and not by their energies. drift_lost is 0 for a face that keeps every electron's velocity along it, and 1 for a diffuse one, and it passes 1 where electrons are turned back. One minus it is the specularity that gives a thick film the same resistivity under Fuchs' boundary condition on this crystal's own Fermi surface. That isn't the one that the free-electron formula would fit, nor the share that keeps its wavevector. The added resistivity times the thickness is for one such face on a film that is much thicker than the mean free path, and doesn't depend on that path. Both are means over the current's directions in the face, unless one is named. A point defect's cross-section is the rise in drift_lost over the flat bare face's, times the area for each defect. The atoms are frozen. Left out are roughness on scales beyond the cell, any conduction by surface states or by a covering layer itself, collisions while an electron lingers at the face, and a thin film's own quantised bands. This method missed its lab check. The main method differed from 14 measured rises in resistivity of thin single-crystal films, of 6 elemental metals, by a factor of 1.8 on average (all too low), with a guessed roughness or cover and the other face diffuse. In the one magnet it was over fourfold too low. It differed from 12 measured effects of covering or roughening a face by a factor of 2.0 on average, and on differences between one metal's covers did hardly better than predicting none. Nearly all of those measurements are from one laboratory. No compound has a firm check. Earlier calculations of scattering at faces missed too. For adsorbates in eight small cells, a cutoff of 570 eV, a thicker slab and a denser self-consistent mesh each moved drift_lost by at most 1.5%, four times the summed k-points by at most 3% (but one bare face's by 7%), and a deeper and finer relaxation by at most 6%. Cells 1.5 times as wide moved it by at most 3% for four rough faces and by +13% for an oxidised one, and raised four lone adsorbates' cross-sections by 0 to 23%. A smearing of 0.2 eV can itself change a face's reflections. Quantum wave packets, in tight-binding models fitted to DFT, were run on wide unrelaxed films 4 to 10 nm thick, with a lifetime of 15 fs. Their rise over the bulk's resistivity was the following multiple of this model's for the same finite film: 1.07 to 1.4 for rough Cu(111) and Cu(100), 1.4 to 1.6 for rough Rh(111), 1.6 to 2.4 for rough Mo(100), 0.8 to 0.9 for flat Cu(111), 1.2 to 1.3 for flat Rh(111), and 1.6 to 1.9 for flat Mo(100). On flat Cu(100) they gave a rise of 2 to 4%, where this model gives under 0.5%."], "members": [{"member": "flat and bare", "r²SCAN": 0.364, "PBEsol": 0.358, "LAK": 0.356, "PBEsol+SOC": 0.342}, {"member": "half of a further layer, on random sites", "note": "A whole layer of the conductor is 2.09 Å thick. Its two samples' drift_lost differs by 0.08.", "r²SCAN": 0.739, "PBEsol": 0.732, "LAK": 0.737, "PBEsol+SOC": 0.748}, {"member": "half of a further layer, as a strip between two straight steps", "note": "A whole layer of the conductor is 2.09 Å thick. Its steps are about 11.8 Å apart.", "r²SCAN": 0.617, "PBEsol": 0.61, "LAK": 0.612, "PBEsol+SOC": 0.57}], "agreement": {"margin": 0.02, "all methods": {"on_each_member's_sign": {"agree": 3, "disagree": 0}, "on_each_pair's_order": {"agree": 3, "disagree": 0}}, "PBEsol against r²SCAN": {"on_each_member's_sign": {"agree": 3, "disagree": 0}, "on_each_pair's_order": {"agree": 3, "disagree": 0}, "mean_difference": -0.00667, "mean_absolute_difference_as_percent_of_the_mean_size": 1.2, "mean_absolute_difference_in_changes_between_members_as_percent_of_their_mean_size": 0.3}, "LAK against r²SCAN": {"on_each_member's_sign": {"agree": 3, "disagree": 0}, "on_each_pair's_order": {"agree": 3, "disagree": 0}, "mean_difference": -0.005, "mean_absolute_difference_as_percent_of_the_mean_size": 0.9, "mean_absolute_difference_in_changes_between_members_as_percent_of_their_mean_size": 1.6}, "PBEsol+SOC against r²SCAN": {"on_each_member's_sign": {"agree": 3, "disagree": 0}, "on_each_pair's_order": {"agree": 3, "disagree": 0}, "mean_difference": -0.02, "mean_absolute_difference_as_percent_of_the_mean_size": 4.5, "mean_absolute_difference_in_changes_between_members_as_percent_of_their_mean_size": 14.9}}}]}